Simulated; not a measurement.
{"formula": "MgTe", "space_group": "Fm-3m", "property": "orbital make-up of the electronic states", "method": {"name": "r²SCAN+rVV10, with Löwdin's projections of the states", "program": "our DFT code", "known_error": "In our tests on 61 crystals, our DFT code and VASP agreed within 0.05 eV on a centre and 1 point on a share nine times in ten, but another choice of orbitals often changes a share by 10 to 60% of itself, and typically moves a centre by 0.1 eV, or by 0.3 for an early metal's d and 0.7 for a metal's p."}, "notes": ["Our DFT code projects the states on free atoms' orbitals, made orthogonal by Löwdin's method, and our own script averages over energy, so counts and shares are approximate.", "A shell's centre is the mean energy of the middle 80% of its filled states, over all its element's atoms, and its marks are the means around their 10% and 90% points. Its count includes its share of the bonds, so a formally empty shell has one too.", "Energies are from the valence-band top, and states are counted down to −17 eV. A shell may have gaps between its marks, so its centre is a mean and needn't be a level. Weight in a distant band can pull a mark far out, and the centre too.", "The shares of the highest filled and the lowest empty state are means over any states that are degenerate with them. Those within 0.3 eV can differ, since a flatter band nearby can outweigh that state.", "These states are calculated without spin–orbit coupling, which would split Te 5p.", "The remaining notes are on the crystal's structure and ground state.", "Without spin–orbit coupling, a narrow gap in r²SCAN+rVV10 of a compound of Sb, Te, Hg or Tl can be too wide as well as too narrow.", "With spin–orbit coupling a gap in r²SCAN+rVV10 is usually too narrow, so it needn't be nearer the real one than the gap without."], "caution": "Some of these results are doubtful; see the notes after them.", "structure": {"cell": {"a": 5.926}, "sites": [["Mg", "4a", 0, 0, 0], ["Te", "4b", 0.5, 0.5, 0.5]], "relaxed_in": "r²SCAN+rVV10", "starting_structure": "a calculated one from the Materials Project"}, "values": {"filled_shells": {"Te 5s": {"electrons_per_atom": 1.9, "centre_eV": -10.58, "lower_mark_eV": -11.2, "upper_mark_eV": -9.0}, "Te 5p": {"electrons_per_atom": 5.3, "centre_eV": -2.15, "lower_mark_eV": -4.1, "upper_mark_eV": -0.6}}, "shares_within_0.3_eV_of_the_valence_band_top_percent": {"Te 5p": 97, "the rest": 2}, "shares_within_0.3_eV_of_the_conduction_band_bottom_percent": {"Te 5s": 5, "Te 5p": 4, "the rest": 91}, "shares_of_the_highest_filled_state_percent": {"Te 5p": 97, "the rest": 3}, "shares_of_the_lowest_empty_state_percent": {"Te 5s": 6, "the rest": 94}}, "ground_state": {"method": "r²SCAN+rVV10", "program": "our DFT code", "energy_above_hull_meV_per_atom": 36, "magnetic_order": "none"}, "notes_on_the_results": {"notes": ["The rest of the states lies in shells that aren't named, such as most elements' outer s, or in no orbital, as between the atoms. At the conduction-band bottom it is so large that the named shells are a poor description. Most metals' empty p shells aren't projected on, so their neighbours' counts and shares take in part of that weight.", "The remaining notes are on the crystal's structure and ground state.", "The crystal lies 36 meV per atom above another structure of this formula, a measured one (COD 1538744) in space group P6_3mc."]}, "run_times": {"this_property": ["Our DFT code, r²SCAN+rVV10 single point with density of states (2 atoms, 8×8×8 k-mesh, 16×16×16 k-mesh for the density of states): 7 s on 4 vCPUs (AMD EPYC)."]}}